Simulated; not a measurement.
{"formula": "RbFeS2", "space_group": "Immm", "property": "relaxed structure and formation energy", "method": {"name": "r²SCAN+rVV10", "program": "dft"}, "notes": ["The hull is built from a list of measured and predicted phases of these elements, in the same method. Most of those were relaxed by a learned potential and then loosely by DFT, which in a few left the potential's cell as it was.", "In our tests the cohesive energies of 22 transition metals missed by 0.4 eV per atom on average, and a compound carries its elements' errors in proportion.", "A label such as S1 counts that element's sites, in the structure's order.", "The formation energy is relative to bcc Rb, ferromagnetic bcc Fe and orthorhombic S₈.", "A real form can lie above another if it is made at high pressure or temperature. DFT can also misrank two forms, as r²SCAN puts rutile above anatase, and hcp Co above bcc.", "Without a U, the gap in r²SCAN+rVV10 of a compound with moments on an open d shell can be several times too narrow.", "r²SCAN+rVV10 can choose the wrong magnetic order, or give one to a crystal that really has none."], "caution": "Some of these results are doubtful; see the notes after them.", "values": {"formation_energy_eV_per_atom": -1.047, "energy_above_hull_meV_per_atom": 8, "cohesive_energy_eV_per_atom": 4.02, "band_gap_eV": 1.29, "gap_is_direct": false, "least_direct_gap_eV": 1.46, "density_g_per_cm3": 3.29, "volume_Å3_per_atom": 25.91, "magnetic_order": "antiferromagnetic", "kind_of_order_is_decided_in_this_method": true, "net_moment_μB_per_formula_unit": 0.0, "dimensions_of_bonding": 3, "is_polar": false, "nearest_neighbours_Å": {"Fe–S": 2.21, "Rb–S": 3.3}, "neighbours": {"Rb": "8 S (2 at 3.30, 2 at 3.43 and 4 at 3.71 Å) [2 more S at 4.09 Å]", "Fe": "4 S (2 at 2.21 and 2 at 2.23 Å) and 2 Fe at 2.68 and 2.70 Å [FeS₄ tetrahedron, angles 105 to 112°]", "S1": "2 Fe at 2.21 Å (75° apart) and 4 Rb at 3.71 Å", "S2": "2 Fe at 2.23 Å (74° apart) and 4 Rb (2 at 3.30 and 2 at 3.43 Å)"}, "shortest_distances_of_other_pairs_Å": {"Rb–Rb": 3.86, "Rb–Fe": 3.92}, "lowest_mixture_of_other_formulas": [{"formula": "Rb4Fe2S5", "space_group": "P-1", "share_of_atoms": 0.55, "formation_energy_eV_per_atom": -1.143, "structure_is_from": "the Materials Project"}, {"formula": "RbFe2S3", "space_group": "Cmcm", "share_of_atoms": 0.3, "formation_energy_eV_per_atom": -0.923, "structure_is_from": "the Materials Project"}, {"formula": "FeS2", "space_group": "Pnnm", "share_of_atoms": 0.15, "formation_energy_eV_per_atom": -0.57, "structure_is_from": "the Materials Project"}], "energy_above_that_mixture_meV_per_atom": -55}, "measured": ["Measured on RbFeS2 (C2/c): density 3.21 g/cm³ (X-ray density, X-ray diffraction)."], "structure": {"cell": {"a": 5.386, "b": 6.854, "c": 11.232}, "sites": [["Rb", "4i", 0, 0, 0.3282], ["Fe", "4e", 0.2492, 0, 0], ["S", "4g", 0, 0.257, 0], ["S", "4j", 0.5, 0, 0.1583]], "relaxed_in": "r²SCAN+rVV10", "before_relaxation": {"source": "a calculated one from the Materials Project", "space_group": "Immm", "cell": {"a": 5.349, "b": 6.812, "c": 11.531}, "sites": [["Rb", "4i", 0, 0, 0.3261], ["Fe", "4e", 0.2502, 0, 0], ["S", "4g", 0, 0.2555, 0], ["S", "4j", 0.5, 0, 0.1529]]}}, "notes_on_the_results": {"notes": ["A learned potential took the relaxation's first steps, and DFT finished it. Its relaxation looked for no distortion of lower symmetry, except any that an order of spins or orbitals brings. A separate calculation of its harmonic phonons, in the same method, gave an imaginary mode. That may mean that the crystal would distort at 0 K, but in a metal or a magnet it can also be only an error of that calculation. These values are for the structure as given.", "Through its 4 S, Fe shares edges with 2 Fe. That count leaves out Rb.", "The crystal lies 8 meV per atom above another structure of this formula, one from the Materials Project in space group C2/c. That structure has a formation energy of −1.054 eV per atom and 26.1 Å³ per atom, and is listed with 8 atoms in its primitive cell. On its own mesh of k-points, that structure's gap is 1.3 eV in r²SCAN+rVV10 (a full calculation may find another magnetic order, and a gap that differs by about 1 eV). The Materials Project or the COD lists a sample in that space group.", "The FeS₂ in the mixture lies 7 meV per atom below its usual form, which is in space group Pa-3 (COD 7700358).", "The relaxed crystal is itself among the listed phases, one from the Materials Project, and the Materials Project or the COD lists a sample in its space group.", "The band gap is indirect, from the zone-boundary point k = (0.5, 0, 0.5) to Γ. The least direct gap lies at a point near k = (0.43, 0, 0). Here k is in the reciprocal axes of the conventional cell."], "on_the_method": {"known_error": "On compounds with a large volume per atom in our tests, it missed measured formation enthalpies by 0.06 eV per atom and volumes by 1.7% on average. Its competing phases and elements may have used any of our builds. Put on one zero, their energies agreed within 0.13 meV per atom in nine of ten, but about one magnetic run in fifty ended in another state."}}, "run_times": {"relaxation_and_ground_state": ["r²SCAN+rVV10 single point, 3 runs (8 atoms): from 9 s to 15 s (both of those: 48 k-points, spin-polarised) on 4 vCPUs (AMD EPYC), summing to 35 s.", "r²SCAN+rVV10 single point, 25 runs (spin-polarised): from 8 s (8 atoms, 240 k-points, light settings) to 28 s (32 atoms, 96 k-points, light settings) on 16 vCPUs (AMD EPYC), summing to 5.3 min.", "r²SCAN+rVV10 relaxation, 7 runs (spin-polarised): from 13 s (8 atoms, 48 k-points, 6 steps) to 24 s (16 atoms, 48 k-points, 9 steps) on 16 vCPUs, summing to 2.0 min.", "r²SCAN+rVV10 single point (8 atoms, 48 k-points, spin-polarised): 9 s on 4 vCPUs (AMD EPYC).", "r²SCAN+rVV10 relaxation (8 atoms, 240 k-points, spin-polarised, 6 steps): 17 s on 16 vCPUs (AMD EPYC).", "r²SCAN+rVV10 single point with band energies, 3 runs (8 atoms, 240 k-points, spin-polarised): from 11 s (bands at 11 k-points) to 22 s (bands at 63 k-points) on 16 vCPUs (AMD EPYC), summing to 47 s.", "Together these used 2.3 vCPU-hours."]}}